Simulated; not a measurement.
{"material": "Pb on CdZnTe₂(110)", "family": "semiconductors under one contact", "design": {"semiconductor": "CdZnTe2", "face": "(110)", "contact": "Pb"}, "name": "Pb on CdZnTe₂(110)", "semiconductor": "CdZnTe2", "semiconductor_face": "(110)", "contact": "Pb", "contact_structure": "fcc", "contact_space_group": "Fm-3m", "spin": "none, so any magnetic order is left out", "terminating_element": null, "segregated_element": null, "method": "Periodic cells of alternating semiconductor and contact, each with two interfaces and its own orientation of the contact, which takes the strain. The learned potential PET-MAD chose each cell's endings and arrangement. Our DFT code then relaxed all but the semiconductor's middle in r²SCAN (PAW, 480 eV). A barrier joins r²SCAN's Fermi level to the bulk's HSE06 band edges through the electrostatic potential in that middle, with spin–orbit coupling in the valence edge. It and the interface energy are means of the cell's two interfaces. The interface energy is against the bulk semiconductor and the strained contact, whose strain energy is the learned potential's, at the chemical potentials given, which are in the middle of any range that is left free, and against the pure element for any added atoms. That with no reservoir has each cell at the potentials that favour it least, of those that the two crystals allow with the difference between the two mixed elements held as given. A relaxation has settled once its forces are under 0.12 eV/Å and the next step promises under 0.03 eV, or once they are under 0.35 eV/Å and two steps have gained under 0.03 eV.", "check_against_measurements": {"summary": "The calculated electron barriers were compared with 84 published values, for cleanly laid metals and a few silicides on 16 semiconductors, and their difference between two semiconductors under one contact was 0.42 eV off (root mean square), or 0.38 eV without two partly finished cases. Diamond, SiC, GaN and ZnO were then set aside, as their barriers had been 0.6 to 1.2 eV off in separate checks of changing the contact, and on the other eleven it was 0.30 eV off, against 0.58 eV for predicting none, with barriers that were 0.16 eV too low on average, and nearly 0.4 eV on ZnS, ZnTe and CdTe. The difference between two contacts on one III–V crystal was worse than predicting none, and so was that between two nitrides or other such compounds on Si or Ge. On Ge, counting a later comparison, six of the seven contacts that were calculated under 0.35 eV measure 0.49 to 0.60. The ordered alloys, InAs, GaSb, AlSb, AlP, BP, BAs, BeTe, CdSe, the polar faces of CdS, compound contacts on any of these but Si and Ge, hole barriers, interface energies and the effect of changing the face are unchecked.", "properties": {"electron barrier": {"bar": "missed, with an error in a change of 0.42 eV, against a bar of 0.40 and 1.50 for predicting no change, once two partly finished cases are counted", "least_change_taken_as_resolved": "0.45 eV"}}, "failed": {"a barrier's change between two contacts on one III–V crystal": "an error in a change of 0.22 eV, against a bar of 0.40 and 0.17 for predicting no change", "a barrier's change between two nitrides or other such compounds on Si or Ge": "an error in a change of 0.36 eV, against a bar of 0.40 and 0.26 for predicting no change"}}, "notes": ["every interface is clean and at 0 K; the search lets the outer 3 to 4 Å of each crystal mix, which for a reactive metal can take up most or all of the contact, as that may be only 11 Å thick", "the search is short and can miss the lowest arrangement, and the barriers have no image lowering or band bending", "the k-mesh is shifted to leave out the zone's centre, so states at a band's very edge aren't sampled; a negative barrier means that the Fermi level lies in the band, and its size is rough", "VASP supplied the band edges' small steps from the k-mesh to the true extrema, and the spin–orbit shift", "the two mixed elements' chemical potentials differ as the energies of formation of CdTe and ZnTe do, or as nearly as the contact allows", "CdZnTe₂ is an ordered crystal, which stands for the alloy with equal parts", "a parent compound's calculated gap is 0.2 to 0.4 eV too narrow, so this crystal's is probably narrower than the real alloy's"], "caution": "Some of these results are doubtful; see the notes after them.", "electron_barrier_eV": 0.57, "hole_barrier_eV": 0.91, "hse06_band_gap_eV": 1.48, "interface_energy_J_per_m2": 0.26, "interface_energy_with_no_reservoir_J_per_m2": 0.56, "values_are": "means over the cells", "cells_without_a_result": 0, "barrier_standard_error_eV": 0.08, "barrier_standard_error_is": "from the 0.14 eV by which such a contact's cells usually scatter", "chemical_potentials_against_the_elements_eV": {"Cd": -0.56, "Zn": -0.56, "Te": -0.56, "Pb": 0.0}, "cells": [{"contact_face": "(110)", "contact_strains_percent": [4.2, 3.2], "area_angstrom2": 57.0, "formula": "Cd10Pb25Te25Zn10", "electron_barrier_eV": 0.53, "hole_barrier_eV": 0.94, "interface_energy_J_per_m2": 0.23, "k_mesh": [4, 4, 1], "largest_force_eV_per_angstrom": 0.163, "relaxation_settled": true, "thickest_mixed_layer_angstrom": 2.7, "contact_atoms": 25, "contact_atoms_over_3.6_angstrom_from_the_semiconductors": 15, "structure_from_the_learned_potential": {"lattice_angstrom": [[0.0, 6.376, 0.0], [-8.936, 0.0, 0.0], [1.111, -0.73, 41.394]], "species": ["Pb", "Pb", "Pb", "Te", "Pb", "Pb", "Pb", "Te", "Te", "Cd", "Cd", "Te", "Te", "Zn", "Te", "Zn", "Te", "Te", "Cd", "Te", "Cd", "Zn", "Te", "Zn", "Te", "Te", "Cd", "Te", "Cd", "Zn", "Te", "Zn", "Te", "Te", "Cd", "Te", "Cd", "Zn", "Te", "Zn", "Te", "Te", "Cd", "Te", "Cd", "Zn", "Zn", "Te", "Te", "Te", "Te", "Pb", "Pb", "Pb", "Pb", "Pb", "Pb", "Pb", "Pb", "Pb", "Pb", "Pb", "Pb", "Pb", "Pb", "Pb", "Pb", "Pb", "Pb", "Pb"], "cartesian_positions_angstrom": [[-7.562, 4.275, -16.692], [-5.062, 0.208, -16.357], [-1.871, 2.158, -16.344], [-2.169, 5.254, -15.586], [-4.875, 3.287, -14.914], [-8.978, 6.114, -12.862], [-4.48, 6.189, -12.756], [-6.744, 1.852, -12.591], [-2.21, 1.827, -12.621], [-2.218, 3.148, -10.087], [-6.712, 3.183, -10.067], [-8.946, 4.928, -10.009], [-4.458, 4.899, -9.965], [-4.471, 0.024, -7.769], [-6.707, 1.472, -7.838], [-8.94, 0.02, -7.779], [-2.238, 1.472, -7.835], [-4.468, 4.912, -5.585], [-6.702, 3.188, -5.585], [-8.936, 4.912, -5.585], [-2.234, 3.188, -5.585], [-4.468, 0.0, -3.351], [-6.702, 1.464, -3.351], [-8.936, 0.0, -3.351], [-2.234, 1.464, -3.351], [-4.468, 4.912, -1.117], [-6.702, 3.188, -1.117], [-8.936, 4.912, -1.117], [-2.234, 3.188, -1.117], [-4.468, 0.0, 1.117], [-6.702, 1.464, 1.117], [-8.936, 0.0, 1.117], [-2.234, 1.464, 1.117], [-4.468, 4.912, 3.351], [-6.702, 3.188, 3.351], [-8.936, 4.912, 3.351], [-2.234, 3.188, 3.351], [-4.468, 0.0, 5.585], [-6.702, 1.464, 5.585], [-8.936, 0.0, 5.585], [-2.234, 1.464, 5.585], [-4.464, 4.885, 7.792], [-6.696, 3.169, 7.823], [-8.93, 4.88, 7.782], [-2.228, 3.166, 7.826], [-4.466, 6.355, 9.978], [-8.917, 6.32, 9.982], [-2.216, 1.43, 10.078], [-6.704, 1.462, 10.105], [-4.511, 4.963, 12.252], [-8.886, 4.926, 12.265], [-2.219, 2.976, 12.738], [-6.712, 2.904, 12.812], [-9.217, 0.929, 14.801], [-3.238, 5.849, 15.152], [-3.279, 2.615, 16.287], [-9.206, 4.268, 16.154], [-6.308, 0.4, 16.398], [-9.506, 1.155, 18.059], [-6.354, 3.515, 17.746], [-3.549, 5.577, 18.399], [-9.352, 4.362, 19.387], [-6.525, 0.321, 19.784], [-3.488, 2.414, 19.655], [-9.547, 1.344, 21.582], [-6.443, 3.489, 21.277], [-3.608, 5.632, 21.775], [-9.426, 4.517, 22.738], [-6.724, 0.44, 23.274], [-3.63, 2.358, 23.1]]}, "structure_relaxed_in_r2scan": {"lattice_angstrom": [[0.0, 6.376, 0.0], [-8.936, 0.0, 0.0], [1.34, -0.903, 41.289]], "species": ["Pb", "Pb", "Pb", "Te", "Pb", "Pb", "Pb", "Te", "Te", "Cd", "Cd", "Te", "Te", "Zn", "Te", "Zn", "Te", "Te", "Cd", "Te", "Cd", "Zn", "Te", "Zn", "Te", "Te", "Cd", "Te", "Cd", "Zn", "Te", "Zn", "Te", "Te", "Cd", "Te", "Cd", "Zn", "Te", "Zn", "Te", "Te", "Cd", "Te", "Cd", "Zn", "Zn", "Te", "Te", "Te", "Te", "Pb", "Pb", "Pb", "Pb", "Pb", "Pb", "Pb", "Pb", "Pb", "Pb", "Pb", "Pb", "Pb", "Pb", "Pb", "Pb", "Pb", "Pb", "Pb"], "cartesian_positions_angstrom": [[-7.936, 3.211, -16.715], [-5.174, 0.226, -16.53], [-2.101, 2.43, -15.706], [-2.112, 5.652, -15.6], [-5.332, 3.276, -15.043], [-8.883, 6.075, -12.911], [-4.354, 6.152, -12.928], [-6.658, 1.767, -12.53], [-2.079, 1.826, -12.523], [-2.174, 3.238, -10.032], [-6.646, 3.183, -10.069], [-8.87, 4.942, -10.003], [-4.425, 4.933, -10.029], [-4.444, 0.006, -7.806], [-6.672, 1.473, -7.828], [-8.909, 0.027, -7.791], [-2.212, 1.473, -7.838], [-4.468, 4.912, -5.585], [-6.702, 3.188, -5.585], [-8.936, 4.912, -5.585], [-2.234, 3.188, -5.585], [-4.468, 0.0, -3.351], [-6.702, 1.464, -3.351], [-8.936, 0.0, -3.351], [-2.234, 1.464, -3.351], [-4.468, 4.912, -1.117], [-6.702, 3.188, -1.117], [-8.936, 4.912, -1.117], [-2.234, 3.188, -1.117], [-4.468, 0.0, 1.117], [-6.702, 1.464, 1.117], [-8.936, 0.0, 1.117], [-2.234, 1.464, 1.117], [-4.468, 4.912, 3.351], [-6.702, 3.188, 3.351], [-8.936, 4.912, 3.351], [-2.234, 3.188, 3.351], [-4.468, 0.0, 5.585], [-6.702, 1.464, 5.585], [-8.936, 0.0, 5.585], [-2.234, 1.464, 5.585], [-4.455, 4.898, 7.806], [-6.688, 3.174, 7.855], [-8.936, 4.876, 7.766], [-2.237, 3.148, 7.869], [-4.437, 6.374, 10.02], [-8.926, 6.343, 9.964], [-2.205, 1.472, 10.144], [-6.696, 1.46, 10.111], [-4.506, 5.022, 12.316], [-8.888, 4.863, 12.184], [-2.261, 2.987, 12.907], [-6.661, 2.892, 12.853], [-8.99, 0.723, 14.51], [-3.133, 6.068, 15.064], [-3.364, 2.852, 16.321], [-9.011, 4.204, 16.092], [-6.203, 0.791, 16.197], [-9.599, 1.186, 17.689], [-6.383, 3.469, 18.082], [-3.839, 5.622, 18.218], [-9.628, 4.513, 19.171], [-6.787, 0.192, 19.442], [-3.54, 2.464, 19.788], [-9.572, 1.376, 21.09], [-6.501, 2.975, 21.52], [-3.574, 5.659, 21.576], [-9.508, 4.62, 22.561], [-6.65, -0.305, 22.682], [-3.494, 2.392, 23.054]]}}, {"contact_face": "(100)", "contact_strains_percent": [3.6, -2.1], "area_angstrom2": 114.0, "formula": "Cd21Pb48Te48Zn20", "electron_barrier_eV": 0.58, "hole_barrier_eV": 0.89, "interface_energy_J_per_m2": 0.28, "k_mesh": [4, 4, 1], "largest_force_eV_per_angstrom": 0.073, "relaxation_settled": true, "thickest_mixed_layer_angstrom": 0.0, "contact_atoms": 48, "contact_atoms_over_3.6_angstrom_from_the_semiconductors": 35, "structure_from_the_learned_potential": {"lattice_angstrom": [[8.936, 6.376, 0.0], [-8.936, 6.376, 0.0], [-1.401, 3.955, 39.954]], "species": ["Pb", "Pb", "Pb", "Pb", "Pb", "Pb", "Pb", "Pb", "Pb", "Pb", "Pb", "Pb", "Pb", "Pb", "Pb", "Te", "Te", "Te", "Te", "Cd", "Cd", "Te", "Te", "Cd", "Te", "Te", "Cd", "Zn", "Te", "Zn", "Te", "Zn", "Te", "Zn", "Te", "Te", "Cd", "Te", "Cd", "Te", "Cd", "Te", "Cd", "Zn", "Te", "Zn", "Te", "Zn", "Te", "Zn", "Te", "Te", "Cd", "Te", "Cd", "Te", "Cd", "Te", "Cd", "Zn", "Te", "Zn", "Te", "Zn", "Te", "Zn", "Te", "Te", "Cd", "Te", "Cd", "Te", "Cd", "Te", "Cd", "Zn", "Te", "Zn", "Te", "Zn", "Te", "Zn", "Te", "Te", "Cd", "Te", "Cd", "Te", "Cd", "Te", "Cd", "Zn", "Zn", "Zn", "Te", "Zn", "Te", "Te", "Te", "Te", "Te", "Te", "Te", "Cd", "Pb", "Pb", "Pb", "Pb", "Pb", "Pb", "Pb", "Pb", "Pb", "Pb", "Pb", "Pb", "Pb", "Pb", "Pb", "Pb", "Pb", "Pb", "Pb", "Pb", "Pb", "Pb", "Pb", "Pb", "Pb", "Pb", "Pb", "Pb", "Pb", "Pb", "Pb", "Pb", "Pb"], "cartesian_positions_angstrom": [[-0.316, 3.988, -16.535], [-6.197, 8.03, -16.496], [-3.358, 6.317, -16.527], [0.711, 11.679, -16.475], [3.466, 9.66, -16.317], [1.505, 6.974, -16.452], [4.863, 4.628, -16.405], [6.613, 7.467, -16.466], [-1.29, 8.977, -16.331], [-2.781, 3.681, -14.577], [2.19, 4.126, -14.599], [-0.041, 6.276, -12.877], [-4.386, 6.224, -12.839], [0.03, 12.371, -12.806], [4.356, 6.115, -12.788], [-2.287, 8.371, -12.717], [2.25, 8.273, -12.683], [2.146, 1.749, -12.479], [-2.176, 1.607, -12.339], [-2.255, 9.511, -10.119], [2.278, 9.498, -10.122], [-0.003, 4.99, -10.045], [-4.451, 4.927, -10.026], [2.175, 3.184, -10.01], [4.433, 4.89, -9.985], [0.015, 11.232, -9.972], [-2.198, 3.222, -9.974], [-4.461, 6.384, -7.787], [2.238, 7.855, -7.844], [-8.933, 6.382, -7.778], [-2.241, 7.853, -7.849], [0.0, 6.406, -7.779], [6.703, 7.829, -7.813], [4.456, 6.393, -7.775], [-6.708, 7.83, -7.82], [-4.468, 4.912, -5.585], [2.234, 9.564, -5.585], [0.0, 11.288, -5.585], [-2.234, 9.564, -5.585], [0.0, 4.912, -5.585], [-2.234, 3.188, -5.585], [4.468, 4.912, -5.585], [2.234, 3.188, -5.585], [-4.468, 6.376, -3.351], [2.234, 7.841, -3.351], [-8.936, 6.376, -3.351], [-2.234, 7.841, -3.351], [0.0, 6.376, -3.351], [6.702, 7.841, -3.351], [4.468, 6.376, -3.351], [-6.702, 7.841, -3.351], [-4.468, 4.912, -1.117], [2.234, 9.564, -1.117], [0.0, 11.288, -1.117], [-2.234, 9.564, -1.117], [0.0, 4.912, -1.117], [-2.234, 3.188, -1.117], [4.468, 4.912, -1.117], [2.234, 3.188, -1.117], [-4.468, 6.376, 1.117], [2.234, 7.841, 1.117], [-8.936, 6.376, 1.117], [-2.234, 7.841, 1.117], [0.0, 6.376, 1.117], [6.702, 7.841, 1.117], [4.468, 6.376, 1.117], [-6.702, 7.841, 1.117], [-4.468, 4.912, 3.351], [2.234, 9.564, 3.351], [0.0, 11.288, 3.351], [-2.234, 9.564, 3.351], [0.0, 4.912, 3.351], [-2.234, 3.188, 3.351], [4.468, 4.912, 3.351], [2.234, 3.188, 3.351], [-4.468, 6.376, 5.585], [2.234, 7.841, 5.585], [-8.936, 6.376, 5.585], [-2.234, 7.841, 5.585], [0.0, 6.376, 5.585], [6.702, 7.841, 5.585], [4.468, 6.376, 5.585], [-6.702, 7.841, 5.585], [-4.511, 4.864, 7.742], [2.202, 9.526, 7.852], [0.008, 11.311, 7.876], [-2.196, 9.561, 7.826], [0.022, 4.895, 7.805], [-2.232, 3.218, 7.785], [4.489, 4.86, 7.734], [2.241, 3.158, 7.826], [-4.553, 6.319, 9.916], [4.536, 6.31, 9.905], [0.009, 0.126, 10.035], [-2.254, 7.717, 9.991], [0.032, 6.283, 10.058], [2.295, 7.761, 10.097], [-6.687, 7.945, 10.151], [6.674, 7.932, 10.066], [4.557, 4.71, 12.084], [-4.609, 4.889, 12.22], [-0.1, 11.94, 12.556], [0.045, 5.254, 12.489], [2.098, 3.287, 12.638], [-2.169, 3.172, 12.728], [-3.145, 8.385, 12.827], [3.045, 8.552, 12.984], [-0.076, 9.002, 13.331], [-6.576, 6.908, 13.955], [6.143, 6.416, 14.059], [1.788, 3.354, 16.02], [-1.223, 5.486, 16.133], [3.494, 6.242, 16.203], [-3.983, 7.55, 16.214], [-2.078, 10.305, 16.065], [-3.307, 2.821, 16.175], [-6.156, 4.632, 16.204], [-0.159, 0.604, 16.257], [0.764, 8.263, 16.336], [-6.562, 7.253, 18.449], [4.263, 3.7, 18.358], [6.119, 6.574, 18.38], [-3.712, 5.148, 18.6], [-1.665, 7.886, 18.672], [0.266, 10.824, 18.471], [-0.77, 3.008, 18.439], [1.202, 5.732, 18.619], [3.254, 8.614, 18.638], [-4.372, 7.611, 21.266], [-2.279, 10.436, 21.123], [-0.336, 0.49, 21.037], [-1.211, 5.449, 21.252], [0.938, 8.275, 21.287], [-6.248, 4.786, 21.291], [1.766, 3.19, 21.031], [3.784, 6.201, 21.115], [-3.066, 2.555, 21.048]]}, "structure_relaxed_in_r2scan": {"lattice_angstrom": [[8.936, 6.376, 0.0], [-8.936, 6.376, 0.0], [-1.37, 3.953, 39.956]], "species": ["Pb", "Pb", "Pb", "Pb", "Pb", "Pb", "Pb", "Pb", "Pb", "Pb", "Pb", "Pb", "Pb", "Pb", "Pb", "Te", "Te", "Te", "Te", "Cd", "Cd", "Te", "Te", "Cd", "Te", "Te", "Cd", "Zn", "Te", "Zn", "Te", "Zn", "Te", "Zn", "Te", "Te", "Cd", "Te", "Cd", "Te", "Cd", "Te", "Cd", "Zn", "Te", "Zn", "Te", "Zn", "Te", "Zn", "Te", "Te", "Cd", "Te", "Cd", "Te", "Cd", "Te", "Cd", "Zn", "Te", "Zn", "Te", "Zn", "Te", "Zn", "Te", "Te", "Cd", "Te", "Cd", "Te", "Cd", "Te", "Cd", "Zn", "Te", "Zn", "Te", "Zn", "Te", "Zn", "Te", "Te", "Cd", "Te", "Cd", "Te", "Cd", "Te", "Cd", "Zn", "Zn", "Zn", "Te", "Zn", "Te", "Te", "Te", "Te", "Te", "Te", "Te", "Cd", "Pb", "Pb", "Pb", "Pb", "Pb", "Pb", "Pb", "Pb", "Pb", "Pb", "Pb", "Pb", "Pb", "Pb", "Pb", "Pb", "Pb", "Pb", "Pb", "Pb", "Pb", "Pb", "Pb", "Pb", "Pb", "Pb", "Pb", "Pb", "Pb", "Pb", "Pb", "Pb", "Pb"], "cartesian_positions_angstrom": [[-0.354, 4.016, -16.53], [-6.188, 7.995, -16.468], [-3.314, 6.305, -16.512], [0.701, 11.683, -16.504], [3.442, 9.678, -16.332], [1.486, 6.987, -16.443], [4.93, 4.63, -16.448], [6.587, 7.471, -16.446], [-1.258, 8.944, -16.329], [-2.814, 3.619, -14.521], [2.22, 4.125, -14.626], [-0.038, 6.298, -12.93], [-4.393, 6.232, -12.882], [0.027, 12.364, -12.82], [4.368, 6.146, -12.814], [-2.292, 8.391, -12.735], [2.252, 8.316, -12.693], [2.136, 1.741, -12.472], [-2.15, 1.608, -12.276], [-2.256, 9.514, -10.141], [2.279, 9.494, -10.136], [0.005, 5.006, -10.053], [-4.457, 4.933, -10.032], [2.17, 3.19, -10.025], [4.432, 4.892, -9.994], [0.017, 11.224, -9.969], [-2.195, 3.256, -9.954], [-4.458, 6.381, -7.807], [2.24, 7.858, -7.838], [-8.934, 6.379, -7.798], [-2.241, 7.86, -7.848], [-0.0, 6.405, -7.796], [6.702, 7.827, -7.806], [4.452, 6.386, -7.797], [-6.707, 7.832, -7.819], [-4.468, 4.912, -5.585], [2.234, 9.564, -5.585], [0.0, 11.288, -5.585], [-2.234, 9.564, -5.585], [0.0, 4.912, -5.585], [-2.234, 3.188, -5.585], [4.468, 4.912, -5.585], [2.234, 3.188, -5.585], [-4.468, 6.376, -3.351], [2.234, 7.841, -3.351], [-8.936, 6.376, -3.351], [-2.234, 7.841, -3.351], [0.0, 6.376, -3.351], [6.702, 7.841, -3.351], [4.468, 6.376, -3.351], [-6.702, 7.841, -3.351], [-4.468, 4.912, -1.117], [2.234, 9.564, -1.117], [0.0, 11.288, -1.117], [-2.234, 9.564, -1.117], [0.0, 4.912, -1.117], [-2.234, 3.188, -1.117], [4.468, 4.912, -1.117], [2.234, 3.188, -1.117], [-4.468, 6.376, 1.117], [2.234, 7.841, 1.117], [-8.936, 6.376, 1.117], [-2.234, 7.841, 1.117], [0.0, 6.376, 1.117], [6.702, 7.841, 1.117], [4.468, 6.376, 1.117], [-6.702, 7.841, 1.117], [-4.468, 4.912, 3.351], [2.234, 9.564, 3.351], [0.0, 11.288, 3.351], [-2.234, 9.564, 3.351], [0.0, 4.912, 3.351], [-2.234, 3.188, 3.351], [4.468, 4.912, 3.351], [2.234, 3.188, 3.351], [-4.468, 6.376, 5.585], [2.234, 7.841, 5.585], [-8.936, 6.376, 5.585], [-2.234, 7.841, 5.585], [0.0, 6.376, 5.585], [6.702, 7.841, 5.585], [4.468, 6.376, 5.585], [-6.702, 7.841, 5.585], [-4.514, 4.857, 7.733], [2.196, 9.519, 7.871], [0.0, 11.304, 7.867], [-2.204, 9.547, 7.85], [0.013, 4.899, 7.798], [-2.236, 3.206, 7.81], [4.488, 4.856, 7.726], [2.232, 3.168, 7.828], [-4.56, 6.296, 9.923], [4.527, 6.326, 9.9], [-0.011, 0.123, 10.028], [-2.271, 7.708, 10.003], [0.032, 6.284, 10.063], [2.296, 7.78, 10.104], [-6.698, 7.928, 10.111], [6.664, 7.929, 10.08], [4.543, 4.702, 12.058], [-4.608, 4.922, 12.245], [-0.12, 11.934, 12.548], [0.082, 5.258, 12.481], [2.093, 3.246, 12.593], [-2.154, 3.198, 12.784], [-3.159, 8.412, 12.859], [3.05, 8.592, 13.027], [-0.089, 8.99, 13.267], [-6.666, 6.934, 14.0], [6.149, 6.338, 14.109], [1.777, 3.413, 16.074], [-1.271, 5.474, 16.107], [3.478, 6.211, 16.232], [-3.959, 7.54, 16.205], [-2.001, 10.264, 16.09], [-3.323, 2.801, 16.177], [-6.124, 4.603, 16.226], [-0.168, 0.647, 16.293], [0.804, 8.252, 16.265], [-6.549, 7.268, 18.479], [4.307, 3.685, 18.35], [6.108, 6.594, 18.407], [-3.731, 5.12, 18.612], [-1.619, 7.847, 18.587], [0.298, 10.872, 18.438], [-0.756, 3.023, 18.415], [1.189, 5.737, 18.628], [3.239, 8.586, 18.678], [-4.41, 7.635, 21.271], [-2.224, 10.422, 21.116], [-0.341, 0.468, 21.017], [-1.224, 5.476, 21.276], [0.961, 8.284, 21.365], [-6.235, 4.802, 21.313], [1.743, 3.226, 21.014], [3.785, 6.163, 21.135], [-3.072, 2.55, 21.055]]}}, {"contact_face": "(111)", "contact_strains_percent": [4.2, -5.2], "area_angstrom2": 85.5, "formula": "Cd17Pb36Te37Zn15", "electron_barrier_eV": 0.59, "hole_barrier_eV": 0.88, "interface_energy_J_per_m2": 0.26, "k_mesh": [4, 2, 1], "largest_force_eV_per_angstrom": 0.109, "relaxation_settled": true, "thickest_mixed_layer_angstrom": 2.3, "contact_atoms": 36, "contact_atoms_over_3.6_angstrom_from_the_semiconductors": 27, "structure_from_the_learned_potential": {"lattice_angstrom": [[0.0, 6.376, 0.0], [-13.403, 0.0, 0.0], [3.46, -0.932, 40.419]], "species": ["Pb", "Pb", "Pb", "Pb", "Pb", "Pb", "Pb", "Pb", "Pb", "Pb", "Pb", "Pb", "Te", "Te", "Te", "Cd", "Te", "Te", "Cd", "Te", "Cd", "Zn", "Te", "Zn", "Te", "Zn", "Te", "Te", "Cd", "Te", "Cd", "Te", "Cd", "Zn", "Te", "Zn", "Te", "Zn", "Te", "Te", "Cd", "Te", "Cd", "Te", "Cd", "Zn", "Te", "Zn", "Te", "Zn", "Te", "Te", "Cd", "Te", "Cd", "Te", "Cd", "Zn", "Te", "Zn", "Te", "Zn", "Te", "Te", "Cd", "Te", "Cd", "Te", "Cd", "Zn", "Zn", "Te", "Te", "Zn", "Te", "Te", "Te", "Cd", "Te", "Pb", "Cd", "Te", "Pb", "Pb", "Pb", "Pb", "Pb", "Pb", "Pb", "Pb", "Pb", "Pb", "Pb", "Pb", "Pb", "Pb", "Pb", "Pb", "Pb", "Pb", "Pb", "Pb", "Pb", "Pb", "Pb"], "cartesian_positions_angstrom": [[-2.69, 4.91, -16.361], [-6.302, 4.856, -16.362], [-4.532, 1.36, -16.441], [-7.898, 1.613, -16.249], [-1.157, 1.653, -16.259], [-9.559, 4.84, -16.235], [-12.823, 4.892, -16.263], [-11.223, 1.647, -16.156], [-4.47, 3.402, -14.099], [-8.986, 6.114, -12.864], [-13.354, 6.097, -12.86], [-4.483, 6.411, -12.805], [-11.179, 1.79, -12.636], [-2.038, 1.895, -12.556], [-6.91, 1.918, -12.544], [-11.166, 3.129, -10.089], [-13.368, 4.924, -10.0], [-8.974, 4.933, -10.001], [-2.218, 3.216, -10.02], [-4.468, 4.948, -10.045], [-6.721, 3.222, -10.007], [-8.945, 0.022, -7.771], [-11.173, 1.473, -7.833], [-4.467, 0.002, -7.789], [-6.702, 1.461, -7.833], [-13.397, 0.021, -7.772], [-2.237, 1.464, -7.838], [-8.936, 4.912, -5.585], [-11.169, 3.188, -5.585], [-4.468, 4.912, -5.585], [-6.702, 3.188, -5.585], [-13.403, 4.912, -5.585], [-2.234, 3.188, -5.585], [-8.936, 0.0, -3.351], [-11.169, 1.464, -3.351], [-4.468, 0.0, -3.351], [-6.702, 1.464, -3.351], [-13.403, 0.0, -3.351], [-2.234, 1.464, -3.351], [-8.936, 4.912, -1.117], [-11.169, 3.188, -1.117], [-4.468, 4.912, -1.117], [-6.702, 3.188, -1.117], [-13.403, 4.912, -1.117], [-2.234, 3.188, -1.117], [-8.936, 0.0, 1.117], [-11.169, 1.464, 1.117], [-4.468, 0.0, 1.117], [-6.702, 1.464, 1.117], [-13.403, 0.0, 1.117], [-2.234, 1.464, 1.117], [-8.936, 4.912, 3.351], [-11.169, 3.188, 3.351], [-4.468, 4.912, 3.351], [-6.702, 3.188, 3.351], [-13.403, 4.912, 3.351], [-2.234, 3.188, 3.351], [-8.936, 0.0, 5.585], [-11.169, 1.464, 5.585], [-4.468, 0.0, 5.585], [-6.702, 1.464, 5.585], [-13.403, 0.0, 5.585], [-2.234, 1.464, 5.585], [-8.905, 4.908, 7.824], [-11.121, 3.169, 7.829], [-4.518, 4.895, 7.79], [-6.718, 3.11, 7.892], [-13.38, 4.876, 7.765], [-2.255, 3.245, 7.758], [-13.408, 0.009, 9.926], [-4.498, 6.341, 10.004], [-2.255, 1.446, 9.934], [-11.159, 1.416, 10.048], [-8.902, 6.344, 10.07], [-6.694, 1.468, 10.216], [-0.044, 4.999, 12.188], [-8.944, 4.82, 12.252], [-11.255, 3.173, 12.224], [-4.443, 4.983, 12.285], [-2.233, 2.974, 12.562], [-6.632, 3.12, 12.584], [-11.593, 2.147, 14.887], [-9.212, 5.66, 15.286], [-12.495, 5.522, 15.274], [-4.746, 2.533, 15.36], [-5.921, 5.809, 15.394], [-8.074, 2.446, 15.415], [-2.511, 5.698, 15.611], [-1.257, 2.447, 15.73], [-6.094, 3.787, 18.145], [-4.366, 0.626, 18.22], [-7.728, 0.652, 18.284], [-9.391, 3.837, 18.339], [-11.036, 0.659, 18.37], [-12.736, 3.746, 18.376], [-2.772, 3.812, 18.413], [-0.969, 0.541, 18.402], [-6.061, 1.91, 21.314], [-4.456, 5.076, 21.303], [-9.377, 1.932, 21.315], [-7.758, 5.09, 21.351], [-12.719, 1.868, 21.326], [-11.068, 5.135, 21.251], [-2.705, 1.778, 21.323], [-1.047, 4.827, 21.188]]}, "structure_relaxed_in_r2scan": {"lattice_angstrom": [[0.0, 6.376, 0.0], [-13.403, 0.0, 0.0], [3.478, 0.95, 40.657]], "species": ["Pb", "Pb", "Pb", "Pb", "Pb", "Pb", "Pb", "Pb", "Pb", "Pb", "Pb", "Pb", "Te", "Te", "Te", "Cd", "Te", "Te", "Cd", "Te", "Cd", "Zn", "Te", "Zn", "Te", "Zn", "Te", "Te", "Cd", "Te", "Cd", "Te", "Cd", "Zn", "Te", "Zn", "Te", "Zn", "Te", "Te", "Cd", "Te", "Cd", "Te", "Cd", "Zn", "Te", "Zn", "Te", "Zn", "Te", "Te", "Cd", "Te", "Cd", "Te", "Cd", "Zn", "Te", "Zn", "Te", "Zn", "Te", "Te", "Cd", "Te", "Cd", "Te", "Cd", "Zn", "Zn", "Te", "Te", "Zn", "Te", "Te", "Te", "Cd", "Te", "Pb", "Cd", "Te", "Pb", "Pb", "Pb", "Pb", "Pb", "Pb", "Pb", "Pb", "Pb", "Pb", "Pb", "Pb", "Pb", "Pb", "Pb", "Pb", "Pb", "Pb", "Pb", "Pb", "Pb", "Pb", "Pb"], "cartesian_positions_angstrom": [[-2.66, 5.095, -16.419], [-6.322, 4.976, -16.426], [-4.54, 1.439, -16.537], [-7.925, 1.625, -16.294], [-1.078, 1.757, -16.364], [-9.574, 5.055, -16.263], [-12.833, 5.168, -16.372], [-11.168, 1.787, -16.236], [-4.387, 3.459, -14.154], [-9.0, 6.208, -12.938], [-13.327, 6.124, -12.91], [-4.5, 6.373, -12.714], [-11.206, 1.867, -12.64], [-2.093, 1.897, -12.568], [-6.837, 2.005, -12.605], [-11.163, 3.153, -10.093], [-13.374, 4.942, -10.013], [-8.977, 4.964, -10.031], [-2.2, 3.213, -10.037], [-4.471, 4.92, -9.977], [-6.756, 3.226, -10.036], [-8.95, 0.009, -7.798], [-11.171, 1.479, -7.83], [-4.472, 0.024, -7.782], [-6.712, 1.473, -7.834], [-13.393, 0.016, -7.793], [-2.231, 1.47, -7.829], [-8.936, 4.912, -5.585], [-11.169, 3.188, -5.585], [-4.468, 4.912, -5.585], [-6.702, 3.188, -5.585], [-13.403, 4.912, -5.585], [-2.234, 3.188, -5.585], [-8.936, 0.0, -3.351], [-11.169, 1.464, -3.351], [-4.468, 0.0, -3.351], [-6.702, 1.464, -3.351], [-13.403, 0.0, -3.351], [-2.234, 1.464, -3.351], [-8.936, 4.912, -1.117], [-11.169, 3.188, -1.117], [-4.468, 4.912, -1.117], [-6.702, 3.188, -1.117], [-13.403, 4.912, -1.117], [-2.234, 3.188, -1.117], [-8.936, 0.0, 1.117], [-11.169, 1.464, 1.117], [-4.468, 0.0, 1.117], [-6.702, 1.464, 1.117], [-13.403, 0.0, 1.117], [-2.234, 1.464, 1.117], [-8.936, 4.912, 3.351], [-11.169, 3.188, 3.351], [-4.468, 4.912, 3.351], [-6.702, 3.188, 3.351], [-13.403, 4.912, 3.351], [-2.234, 3.188, 3.351], [-8.936, 0.0, 5.585], [-11.169, 1.464, 5.585], [-4.468, 0.0, 5.585], [-6.702, 1.464, 5.585], [-13.403, 0.0, 5.585], [-2.234, 1.464, 5.585], [-8.934, 4.899, 7.802], [-11.158, 3.168, 7.836], [-4.516, 4.891, 7.778], [-6.732, 3.129, 7.855], [-13.394, 4.89, 7.762], [-2.253, 3.239, 7.768], [-13.451, -0.015, 9.957], [-4.418, 6.333, 9.996], [-2.25, 1.49, 9.962], [-11.21, 1.438, 10.055], [-9.005, 6.323, 10.051], [-6.716, 1.393, 10.094], [-0.093, 4.998, 12.208], [-9.046, 4.933, 12.281], [-11.297, 3.197, 12.245], [-4.43, 5.05, 12.301], [-2.266, 2.961, 12.654], [-6.709, 3.541, 11.856], [-11.468, 2.202, 14.927], [-9.211, 5.923, 15.572], [-12.578, 5.588, 15.417], [-4.48, 2.538, 15.702], [-5.986, 5.783, 15.64], [-7.74, 2.626, 15.615], [-2.663, 5.724, 15.748], [-1.016, 2.374, 15.82], [-6.058, 3.646, 18.462], [-4.339, 0.37, 18.484], [-7.756, 0.566, 18.433], [-9.348, 3.771, 18.413], [-11.027, 0.449, 18.368], [-12.797, 3.745, 18.562], [-2.765, 3.665, 18.565], [-0.92, 0.42, 18.513], [-6.038, 1.566, 21.485], [-4.417, 4.676, 21.428], [-9.4, 1.741, 21.338], [-7.747, 4.772, 21.442], [-12.71, 1.768, 21.295], [-11.074, 4.927, 21.452], [-2.759, 1.541, 21.363], [-1.023, 4.843, 21.606]]}}], "notes_on_the_results": {"notes": ["in cells 1, 2 and 3 the two interfaces together are rich in the semiconductor's anions, as the search could choose among a face's endings and add atoms; a real contact with fewer to draw on could have another barrier", "in 2 of its 3 cells the two crystals have mixed, so the interface isn't abrupt: the barrier there is that of the mixed layer found, and not of the contact's own crystal and face, and the interface energy includes the heat of that reaction, as far as this thin cell and short search let it go", "the search could add or remove atoms at the chemical potentials given, as if from a reservoir, and the interface energy includes what that gained; had the two crystals been their only source, with pure elements left over or the alloy's proportions shifted, the same cells would give 0.56 J/m², or less if those elements reacted in turn"]}, "run_times": ["structure search with the learned potential PET-MAD, 3 runs (70 to 137 atoms): 292 to 519 s each on 16 vCPUs (AMD EPYC, Intel Xeon).", "r²SCAN relaxation in our DFT code, 3 runs (70 to 137 atoms): 166 to 381 s each on 16 vCPUs (AMD EPYC).", "r²SCAN single point in our DFT code (70 atoms): 239 s on 16 vCPUs (AMD EPYC).", "r²SCAN single point in our DFT code (137 atoms): 349 s on 60 vCPUs (Intel Xeon).", "r²SCAN single point in our DFT code (105 atoms): 168 s on 16 vCPUs (AMD EPYC)."]}